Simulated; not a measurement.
{"formula": "Li4MnRhO6", "space_group": "C2", "property": "Bader charges", "method": {"name": "r²SCAN+U (U = 1.7 eV on Mn), with Bader's analysis of the density", "program": "our DFT code", "known_error": "In our tests on over 100 crystals, our DFT code's and VASP's mean charges of an element differed by 0.01 e in the median, and by about 0.3 e at most, in perchlorates, where our DFT code's match a calculation with all the electrons."}, "notes": ["Sites are numbered by element in the order of the structure's list, and are given only where an element's atoms differ by 0.05 e or more.", "A Bader charge is not an oxidation state: in a salt it's usually smaller, and in an alloy it also counts how the atoms share the space.", "Our own script averages the atoms' charges, and gives any maximum of the density on a bond between two like atoms of a non-metal or metalloid to those atoms.", "The remaining notes are on the crystal's structure and ground state.", "r²SCAN+U can choose the wrong magnetic order, or give one to a crystal that really has none."], "caution": "The crystal's structure or ground state is in some doubt; see the notes after the results.", "values": {"mean_charges_e": {"Li": 0.9, "Mn": 1.98, "Rh": 1.57, "O": -1.19}, "charges_of_unlike_sites_e": {"O1": -1.23, "O2": -1.14, "O3": -1.21}, "mean_basin_volumes_Å3": {"Li": 2.9, "Mn": 6.6, "Rh": 10.7, "O": 12.4}}, "structure": {"cell": {"a": 5.046, "b": 8.628, "c": 5.046, "beta": 110.08}, "sites": [["Li", "2a", 0, 0, 0], ["Li", "2a", 0, 0.3204, 0], ["Li", "2a", 0, 0.6662, 0], ["Li", "2b", 0, 0.1677, 0.5], ["Mn", "2b", 0, 0.4957, 0.5], ["Rh", "2b", 0, 0.8335, 0.5], ["O", "4c", 0.2264, 0.6579, 0.7297], ["O", "4c", 0.2375, 0.4885, 0.2738], ["O", "4c", 0.2403, 0.343, 0.7326]], "relaxed_in": "r²SCAN+U (U = 1.7 eV on Mn)", "starting_structure": "a calculated one from the Open Quantum Materials Database"}, "ground_state": {"method": "r²SCAN+U", "program": "our DFT code", "energy_above_hull_meV_per_atom": 12, "magnetic_order": "antiferromagnetic"}, "notes_on_the_results": {"notes": ["The remaining notes are on the crystal's structure and ground state.", "The crystal has moments on Rh, which has no U, and in our tests on such compounds so narrow a gap in r²SCAN+U was typically a seventh of HSE06's.", "The ground state leaves out spin–orbit coupling, which is strong on Rh, and can change or remove the moments, and with them the order and any gap."]}, "run_times": {"this_property": ["Our DFT code, r²SCAN+U single point with Bader charges (24 atoms, 500 k-points, spin-polarised): 65 s on 16 vCPUs (AMD EPYC)."]}}